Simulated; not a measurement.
{"formula": "RbNaInI3", "space_group": "P2_1/m", "property": "orbital make-up of the electronic states", "method": {"name": "r²SCAN+rVV10, with Löwdin's projections of the states", "program": "our DFT code", "known_error": "In our tests on 61 crystals, our DFT code and VASP agreed within 0.05 eV on a centre and 1 point on a share nine times in ten, but another choice of orbitals often changes a share by 10 to 60% of itself, and typically moves a centre by 0.1 eV, or by 0.3 for an early metal's d and 0.7 for a metal's p."}, "notes": ["Our DFT code projects the states on free atoms' orbitals, made orthogonal by Löwdin's method, and our own script averages over energy, so counts and shares are approximate.", "A shell's centre is the mean energy of the middle 80% of its filled states, over all its element's atoms, and its marks are the means around their 10% and 90% points. Its count includes its share of the bonds, so a formally empty shell has one too.", "Energies are from the valence-band top, and states are counted down to −17 eV. A shell may have gaps between its marks, so its centre is a mean and needn't be a level. Weight in a distant band can pull a mark far out, and the centre too.", "The shares of the highest filled and the lowest empty state are means over any states that are degenerate with them. Those within 0.3 eV can differ, since a flatter band nearby can outweigh that state.", "The rest of the states lies in shells that aren't named, such as most elements' outer s, or in no orbital, as between the atoms. Most metals' empty p shells aren't projected on, so their neighbours' counts and shares take in part of that weight.", "These states are calculated without spin–orbit coupling, which would split I 5p, In 5p and Rb 4p.", "The remaining notes are on the crystal's structure and ground state.", "The gap of a halide in r²SCAN+rVV10 is typically 25 to 35% too narrow, by our tests."], "caution": "The crystal's structure or ground state is in some doubt; see the notes after the results.", "values": {"filled_shells": {"Rb 4p": {"electrons_per_atom": 6.0, "centre_eV": -10.61, "lower_mark_eV": -10.7, "upper_mark_eV": -10.6}, "In 5s": {"electrons_per_atom": 1.6, "centre_eV": -3.42, "lower_mark_eV": -5.6, "upper_mark_eV": -0.2}, "In 5p": {"electrons_per_atom": 1.3, "centre_eV": null, "lower_mark_eV": null, "upper_mark_eV": -0.6}, "I 5p": {"electrons_per_atom": 5.5, "centre_eV": -1.8, "lower_mark_eV": -2.9, "upper_mark_eV": -0.9}}, "shares_within_0.3_eV_of_the_valence_band_top_percent": {"I 5p": 43, "In 5s": 41, "In 5p": 14, "the rest": 3}, "shares_within_0.3_eV_of_the_conduction_band_bottom_percent": {"In 5p": 73, "I 5p": 16, "In 5s": 2, "the rest": 9}, "shares_of_the_highest_filled_state_percent": {"In 5s": 46, "I 5p": 39, "In 5p": 12, "the rest": 3}, "shares_of_the_lowest_empty_state_percent": {"In 5p": 74, "I 5p": 15, "In 5s": 1, "the rest": 11}}, "structure": {"cell": {"a": 9.626, "b": 4.932, "c": 11.602, "beta": 114.39}, "sites": [["Rb", "2e", 0.1861, 0.25, 0.2545], ["Na", "2e", 0.1783, 0.25, 0.6426], ["In", "2e", 0.6116, 0.25, 0.0241], ["I", "2e", 0.1408, 0.25, 0.9108], ["I", "2e", 0.5433, 0.25, 0.7499], ["I", "2e", 0.8192, 0.25, 0.5144]], "relaxed_in": "r²SCAN+rVV10", "starting_structure": "a calculated one from the Alexandria database"}, "ground_state": {"method": "r²SCAN+rVV10", "program": "our DFT code", "energy_above_hull_meV_per_atom": 65, "magnetic_order": "none"}, "notes_on_the_results": {"notes": ["Part of In 5p lies far down, among the s bands, which pull its lower mark down to −10.9 eV, and can pull its centre too, which comes out at −3.27 eV, so neither is given as a value.", "The highest energy at which Rb 4p holds most of the states is −10.50 eV, and the next band begins 4.90 eV above that.", "The remaining notes are on the crystal's structure and ground state.", "The crystal's relaxation moved far from the starting structure."]}, "run_times": {"this_property": ["Our DFT code, r²SCAN+rVV10 single point with density of states (12 atoms, 45 k-points, 462-point k-mesh for the density of states): 72 s on 16 vCPUs (Intel Xeon)."]}}